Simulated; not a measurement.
{"formula": "Na6AuBr8", "space_group": "I4/mmm", "property": "magnetic ground state among collinear orders", "method": {"name": "r²SCAN+rVV10", "program": "dft", "known_error": "On insulators without a U in our tests, it told rightly whether a magnet has a net moment or is an antiferromagnet in 124 of 135, missed measured ordered moments by 0.4 μB on average, and gave an order to 9 of 22 that really have none. Its competing phases and elements may have used any of our builds. Put on one zero, their energies agreed within 0.13 meV per atom in nine of ten, but about one magnetic run in fifty ended in another state."}, "notes": ["The moments are spins alone, and a site's is that within a sphere whose radius is about 0.4 of its atom's shortest bond.", "A label such as Br3 counts that element's sites, in the structure's order.", "The values with spin–orbit coupling rest on a further run, with no atom moved and the spins started along c. All the others leave it out.", "Without a U, the gap in r²SCAN+rVV10 of a compound with moments on an open d shell can be several times too narrow."], "caution": "Some of these results are doubtful; see the notes after them.", "values": {"magnetic_order": "antiferromagnetic", "kind_of_order_is_decided_in_this_method": true, "net_moment_μB_per_formula_unit": 0.0, "site_moments_μB": {"Au": [0.4, -0.4], "Br3": [0.11, -0.11]}, "with_spin_orbit": {"sizes_of_spin_moments_μB": {"Au": 0.4}}, "without_it_on_the_same_k_points": {"sizes_of_spin_moments_μB": {"Au": 0.4}}, "list_of_orders_from_another_structure_or_filling": [{"order": "the ground state's order (spins opposed in all of the Au–Au pairs at 8.22 Å and half at 8.31 Å)", "energy_meV_per_magnetic_atom": -3.4}, {"order": "parallel spins", "energy_meV_per_magnetic_atom": 0}, {"order": "spins opposed in none of the Au–Au pairs at 8.22 Å and all at 8.31 Å", "energy_meV_per_magnetic_atom": 1.0}]}, "structure": {"cell": {"a": 8.216, "c": 11.886}, "sites": [["Na", "4c", 0, 0.5, 0], ["Na", "8f", 0.25, 0.25, 0.25], ["Au", "2a", 0, 0, 0], ["Br", "4d", 0, 0.5, 0.25], ["Br", "4e", 0, 0, 0.2785], ["Br", "8h", 0.2245, 0.2245, 0]], "relaxed_in": "r²SCAN+rVV10", "starting_structure": "a calculated one from the Alexandria database"}, "ground_state": {"method": "r²SCAN+rVV10", "program": "dft", "energy_above_hull_meV_per_atom": 39}, "notes_on_the_results": {"notes": ["By their coarse meshes of k-points, the list's energies can be several meV off.", "The runs in the list of orders had another structure, spin state or filling of the orbitals than the ground state, so their energies don't measure the coupling of its spins.", "The crystal's relaxation began in space group Fm-3m with 15 atoms in the primitive cell, and didn't keep that symmetry.", "Spins are opposed in all of the Au–Au pairs at 8.22 Å and in half at 8.31 Å. The spins form alternating (110) layers, 5.8 Å apart. In the usual cubic axes of the undistorted crystal, they are (100) layers. With its spins parallel, the net moment is 1.00 μB per formula unit, which counts the spin outside the spheres too.", "This is the lowest state found from 12 collinear starts. The list's distances and energies, per Au, are from rougher runs with fewer k-points, on one structure close to the final one. With the two compared states relaxed and with the full k-points, this state lies 3.4 meV per Au below parallel spins.", "The starting structure's symmetry leaves electrons in a partly filled degenerate level, so strains that split it were tried too, and led to this state.", "Parallel spins gain 261 meV per Au on leaving the crystal's symmetry, under which the electrons share a degenerate level's orbitals equally. That comes from filling some of those orbitals rather than others, together with the distortion, and mostly from the filling if the atoms hardly move. The comparison of the orders allows for it."]}}